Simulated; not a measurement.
{"formula": "Ca12Al14O33", "space_group": "I-4", "property": "the optical frequencies, with the atoms that move in each", "method": {"name": "lattice dynamics at Γ, starting from the crystal as relaxed in vdW-DF-cx", "program": "VASP 6.6.1", "run_in": "vdW-DF-cx", "as_run": ["VASP calculated the vibrations at Γ from displacements in vdW-DF-cx, for the relaxed crystal."], "in_general": "The harmonic frequencies at the zone centre of the primitive cell are calculated in the ground state's own method and magnetic order, for a metal or an insulator. They leave out the longitudinal shift, anharmonicity and the rest of the zone, so they can't show that a crystal is stable. Against 15 or more crystals' measurements, r²SCAN's and HSE06's highest frequency was typically 2 or 3% off, more if soft. Our DFT code gives the force constants, or VASP the forces on displaced atoms, from which our own scripts take them. The scripts impose the crystal's symmetry and the acoustic sum rule, and find the modes.", "caveats": ["The real crystal has an extra oxide ion in a sixth of its cages, at random. This is an ordered model of it."]}, "notes": ["VASP calculated the vibrations at Γ from displacements in vdW-DF-cx, for the relaxed crystal."], "caution": "Some of these results are doubtful; see the notes after them.", "structure": {"cell": {"a": 12.024, "c": 11.925}, "sites": [["Ca", "4e", 0, 0, 0.3218], ["Ca", "4f", 0, 0.5, 0.5143], ["Ca", "8g", 0.1115, 0.2472, 0.1227], ["Ca", "8g", 0.1351, 0.7542, 0.6232], ["Al", "2a", 0, 0, 0], ["Al", "2c", 0, 0.5, 0.25], ["Al", "8g", 0.0165, 0.769, 0.8569], ["Al", "8g", 0.018, 0.7307, 0.3925], ["Al", "8g", 0.1258, 0.2503, 0.6259], ["O", "2b", 0, 0, 0.5], ["O", "8g", 0.0351, 0.19, 0.7232], ["O", "8g", 0.0368, 0.3092, 0.5255], ["O", "8g", 0.0593, 0.5969, 0.3415], ["O", "8g", 0.0614, 0.8929, 0.9215], ["O", "8g", 0.0679, 0.3188, 0.9368], ["O", "8g", 0.0697, 0.1933, 0.3064], ["O", "8g", 0.1475, 0.7113, 0.8142], ["O", "8g", 0.154, 0.7791, 0.4287]], "relaxed_in": "vdW-DF-cx", "starting_structure": "a calculated one from the Alexandria database"}, "values": {"lowest_optical_vibration_at_Γ_in_cm⁻¹": 17, "highest_vibration_at_Γ_without_the_longitudinal_shift_in_cm⁻¹": 913}, "notes_on_the_results": {"notes": ["Optical vibrations at Γ in cm⁻¹, each with the element that has the largest share of its kinetic energy: 17 (×2, 77% O), 66 (×2, 78% O), 71 (71% Ca), 97 (48% O), 116 (×2, 53% O), 131 (57% O), 131 (×2, 48% Ca), 137 (53% Ca), 143 (68% Ca), 147 (×2, 46% O), 150 (46% Ca), 151 (48% Ca), 152 (×2, 66% Ca), 153 (49% O), 156 (57% Ca), 163 (×2, 73% Ca), 165 (66% Ca), 168 (46% Ca), 171 (×2, 47% Ca), 173 (53% Ca), 176 (53% Ca), 179 (59% Ca), 180 (×2, 47% Ca), 181 (69% Ca), 181 (48% Ca), 187 (×2, 58% Ca), 198 (54% O), 200 (×2, 68% Ca), 200 (52% O), 207 (×2, 48% O), 213 (48% Ca), 215 (×2, 50% O), 227 (50% O), 230 (×2, 49% O), 231 (50% O), 232 (71% O), 241 (62% Ca), 241 (67% O), 243 (43% O), 244 (×2, 52% Ca), 254 (×2, 61% O), 254 (67% Ca), 256 (48% O), 258 (×2, 56% Ca), 262 (57% O), 263 (62% O), 266 (64% O), 266 (×2, 58% O), 271 (68% O), 273 (×2, 57% O), 279 (45% O), 286 (58% O), 287 (×2, 57% O), 287 (63% O), 296 (68% O), 299 (×2, 62% O), 302 (76% O), 308 (78% O), 308 (×2, 66% O), 315 (80% O), 324 (88% O), 331 (×2, 55% O), 333 (69% O), 339 (51% O), 341 (×2, 45% O), 344 (46% O), 349 (59% O), 350 (×2, 50% O), 364 (68% O), 369 (×2, 75% O), 375 (78% O), 375 (76% O), 385 (×2, 61% O), 389 (79% O), 396 (68% O), 399 (75% O), 401 (×2, 74% O), 402 (69% O), 407 (×2, 75% O), 413 (74% O), 423 (74% O), 428 (×2, 78% O), 429 (77% O), 432 (82% O), 434 (59% O), 442 (×2, 58% O), 494 (×2, 58% O), 503 (63% O), 506 (71% O), 509 (62% O), 530 (62% O), 550 (70% O), 561 (×2, 63% O), 561 (63% O), 565 (53% Al), 575 (×2, 50% O), 583 (65% O), 593 (×2, 63% Al), 595 (58% Al), 606 (×2, 67% Al), 606 (56% Al), 618 (62% Al), 620 (70% Al), 629 (56% Al), 638 (×2, 63% Al), 754 (72% O), 764 (×2, 58% O), 766 (58% O), 797 (62% O), 798 (×2, 65% O), 804 (74% O), 809 (×2, 72% O), 810 (74% O), 822 (×2, 74% O), 827 (73% O), 836 (55% O), 837 (72% O), 838 (×2, 72% O), 839 (71% O), 859 (79% O), 864 (84% O), 866 (84% O), 866 (×2, 77% O), 874 (84% O), 879 (×2, 80% O), 894 (81% O), 897 (76% O), 909 (×2, 74% O), 913 (73% O). In a polar crystal these are the transverse frequencies.", "The lowest frequency is too near zero to tell whether the crystal would distort, since for such a vibration a real one under 20 cm⁻¹ can't be told from an imaginary one.", "Each element's frequency in cm⁻¹, if one of its atoms moved in every primitive cell, all in step, with the other atoms held, as a root mean square over sites and directions: Ca 230, Al 535 and O 511. The root mean square of all the frequencies at Γ, with the three acoustic ones as zero, is 474 cm⁻¹."], "on_the_method": {"caveats": ["The lowest frequency is too near zero to tell whether the crystal would distort, since for such a vibration a real one under 20 cm⁻¹ can't be told from an imaginary one."]}}, "run_times": {"this_calculation": ["VASP, vdW-DF-cx forces in one displaced cell for Γ phonons, 90 runs (59 atoms, 3×3×3 k-mesh): 18 to 49 min each on 16 vCPUs, summing to 42 h."]}}